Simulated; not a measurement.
{"formula": "K2CeMnO4", "space_group": "P2/m", "property": "magnetic ground state among collinear orders", "method": {"name": "r²SCAN+U (U = 1 eV on Ce and 1.7 eV on Mn)", "program": "dft", "known_error": "On oxides and halides with a U in our tests, it told rightly whether a magnet has a net moment or is an antiferromagnet in 158 of 184, missed measured ordered moments by 0.3 μB on average, and gave an order to 10 of 11 that really have none."}, "notes": ["The moments are spins alone, and a site's is that within a sphere whose radius is about 0.4 of its atom's shortest bond.", "A label such as O2 counts that element's sites, in the structure's order.", "In our tests on oxides of divalent Mn or Ni, the gap in r²SCAN with a U was mostly too narrow, by up to 1.8 eV."], "caution": "Some of these results are doubtful; see the notes after them.", "structure": {"cell": {"a": 5.725, "b": 3.518, "c": 6.457, "beta": 107.45}, "sites": [["K", "1a", 0, 0, 0], ["K", "1e", 0.5, 0.5, 0], ["Ce", "1f", 0, 0.5, 0.5], ["Mn", "1g", 0.5, 0, 0.5], ["O", "2m", 0.2295, 0, 0.6899], ["O", "2n", 0.2634, 0.5, 0.3134]], "relaxed_in": "r²SCAN+U (U = 1 eV on Ce and 1.7 eV on Mn)", "starting_structure": "a calculated one from the Alexandria database"}, "values": {"magnetic_order": "antiferromagnetic", "kind_of_order_is_decided_in_this_method": true, "net_moment_μB_per_formula_unit": 0.0, "site_moments_μB": {"Mn": [4.3, -4.3], "O2": [0.05, -0.05]}, "list_of_orders": [{"order": "the ground state's order (spins opposed in none of the Mn–Mn pairs at 3.52 Å, all at 5.72 Å and all at 6.46 Å)", "energy_meV_per_magnetic_atom": -0.9}, {"order": "spins opposed in none of the Mn–Mn pairs at 3.52 Å, all at 5.72 Å and none at 6.46 Å", "energy_meV_per_magnetic_atom": -0.9}, {"order": "spins opposed in none of the Mn–Mn pairs at 3.52 Å, none at 5.72 Å and all at 6.46 Å", "energy_meV_per_magnetic_atom": -0.1}, {"order": "parallel spins", "energy_meV_per_magnetic_atom": 0}, {"order": "spins opposed in all of the Mn–Mn pairs at 3.52 Å, none at 5.72 Å and half at 6.46 Å", "energy_meV_per_magnetic_atom": 1.7}]}, "ground_state": {"method": "r²SCAN+U", "program": "dft", "energy_above_hull_meV_per_atom": 50}, "notes_on_the_results": {"notes": ["By their coarse meshes of k-points, the list's energies can be several meV off.", "Spins are parallel out to 3.52 Å, and opposed in all of the Mn–Mn pairs at 5.72 Å and in all at 6.46 Å. The spins form alternating (1 0 −1) layers, 4.9 Å apart.", "This is the lowest state found from ten collinear starts. The list's distances and energies, per Mn, are from rougher runs with fewer k-points, on the structure relaxed from parallel spins. With the full k-points, and relaxed only where that promised a gain, this state lies 0.8 meV per Mn below parallel spins. Relaxing this order promised next to no gain, so its structure is the one to which the parallel start relaxed. The list leaves out further states, from +0.5 up."]}}